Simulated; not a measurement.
{"material": "amorphous SiO₂/largely crystalline HfO₂ with an oxide layer of 50% C and 50% Ca", "family": "dipole layers between amorphous silica and largely crystalline hafnia", "design": {"dopant": "C", "codopant": "Ca", "share": 50}, "added_cations_1e14_per_cm2": {"C": 3.63, "Ca": 3.63}, "method": "Learned potentials made this structure. NEP89 quenched the two films, and PET-MAD relaxed them, and then, with every mass set to 25 u, melted the middle of the stack at 5000 K, held it at 3200 K for 4.5 ps, cooled it to 1400 K in 9 ps and then to 100 K, and relaxed it. r²SCAN at 500 eV (PAW, Γ point, dipole correction) then relaxed it for up to 12 steps, towards 0.12 eV/Å. Atoms tagged 0 stayed where the potentials put them, and those tagged 2 moved as one body. The undoped stacks' and crystalline oxides' values were calculated beforehand in the DFT code, with the same PAW files. A threshold shift is the vacuum step of a blank, which is the same stack with a layer of HfO₂, less this stack's. In trials with C alone, no chain of bonds joined the silica to the hafnia in 12 of 16 cells. The shift of such a cell is that of two separate faces with the oxide between them, and not of a bonded gate stack. About half of the carbon was free CO₂.", "check_against_measurements": "This method missed its check: for six elements, differences between mean shifts were 0.32 V off, where 0.25 was allowed and predicting no change gives 0.44. That supports a large change's direction, and not its size. The other quantities are unchecked. No measured shift was compared for C. No measured shift was compared for Ca.", "limits": "There is no silicon channel, gate metal or fixed charge, and the layer was put at the interface by hand. The potentials have no explicit long-range electrostatics. PET-MAD's energies favour large dipoles more than r²SCAN's do, so it probably exaggerates differences between layers. The slab's free faces can set its gap. The melt's height is fixed by an assumed volume for each oxide, which the added thickness mostly repeats.", "note": "This is one small glass. Its step scatters from glass to glass by 0.6 to 1.2 V, depending on the layer, so only the mean of many is a prediction. A state's shares are as the DFT code divides it among the atoms, and another division would give other shares.", "zero_of_the_shifts": "The blank only adds HfO₂ to HfO₂, which should shift nothing, yet its vacuum step lies 0.26 ± 0.05 V from that of the stack with no layer, for an unknown cause. So the zero of these shifts is unsure by about that much, and those from the blank were mostly more negative than the measured ones.", "threshold_shift_of_all_cells_V": {"mean": -0.777, "standard_error": 0.092, "cells": 124, "mean_from_the_stack_with_no_layer": -0.517}, "r2SCAN": {"vacuum_step_hafnia_less_silica_eV": -0.253, "slab_gap_eV": 3.501, "highest_filled_state_shares": {"O": 0.94, "Si": 0.0, "Hf": 0.0, "Ca": 0.04, "C": 0.02}, "lowest_empty_state_shares": {"O": 0.65, "Si": 0.34, "Hf": 0.0, "Ca": 0.01, "C": 0.0}, "threshold_shift_V": -0.763, "largest_force_left_eV_per_angstrom": 0.145, "dopants": {"C": {"effective_coordination_number": 2.24, "oxygen_bond_angstrom": 1.192, "share_of_its_oxygens_on_Si": 0.0, "share_of_its_oxygens_on_Hf": 0.11}, "Ca": {"effective_coordination_number": 5.32, "oxygen_bond_angstrom": 2.326, "share_of_its_oxygens_on_Si": 0.28, "share_of_its_oxygens_on_Hf": 0.56}}, "Si_O_Si_bridges": 44, "oxygens_on_one_Si": 7, "O_O_bonds": 0}, "structure_from_the_learned_potentials": {"cell_angstrom": [10.5, 10.5, 30.0], "elements": "O Si O O O Si Si Si Si O O Si O O O O Si O O O O O O Si O Si O O O O O Si O O O O Si O O Si O O Si O Si Si O O O Si Si Si Si O Si Si O Si O O O Si Si O O O O O O O O O O Hf O O O Hf Hf Hf O O O Hf O O O O Hf Hf Hf Hf O Hf Hf O O O O O Hf Hf O O O Hf Hf Hf O O O O O O O Hf O O O O O O O Hf O O Hf Hf Hf O O Hf O O O O Hf O O O O O O Hf O Ca Ca O O C O O O O O O Ca C O C C O O Ca", "tags": "10011101111111000001100011010111011110101011100001010001110100000111000122221112212121111111212211222121222122221112111221121212211122112211221211111111111111111111", "positions_angstrom": [[4.338, 9.345, 12.086], [4.524, 10.298, 6.057], [1.972, 4.996, 6.603], [3.366, 0.092, 10.028], [4.653, 6.257, 10.156], [4.708, 4.774, 9.453], [3.104, 3.962, 7.173], [0.986, 6.494, 12.118], [5.775, 9.084, 11.373], [0.958, 8.901, 10.264], [0.113, 5.556, 13.087], [0.708, 9.253, 11.856], [3.848, 1.429, 12.337], [7.423, 2.425, 10.094], [4.598, 0.019, 7.695], [3.506, 0.895, 5.394], [0.924, 6.164, 7.068], [7.426, 4.479, 6.45], [9.435, 8.549, 8.767], [2.498, 5.894, 11.826], [6.878, 10.284, 11.663], [1.912, 10.171, 6.998], [0.801, 6.593, 8.637], [9.848, 1.529, 6.401], [1.16, 7.97, 12.759], [9.205, 4.831, 12.748], [3.828, 8.836, 5.833], [8.627, 1.378, 12.644], [4.62, 3.964, 6.506], [3.217, 4.014, 15.725], [5.073, 5.878, 12.83], [0.101, 7.705, 9.582], [3.237, 8.404, 8.351], [6.764, 3.271, 12.849], [7.924, 5.804, 12.668], [6.672, 7.043, 14.579], [3.316, 0.119, 11.702], [7.57, 10.186, 7.65], [9.141, 3.672, 13.864], [2.565, 8.672, 6.877], [9.634, 9.578, 12.132], [9.697, 3.078, 6.808], [7.945, 2.556, 13.592], [6.516, 7.789, 11.944], [6.556, 6.602, 13.048], [2.15, 1.126, 6.277], [9.974, 0.565, 7.714], [9.91, 5.659, 6.684], [6.497, 2.114, 7.037], [4.083, 5.594, 11.597], [7.138, 0.727, 6.467], [8.491, 0.138, 11.616], [8.919, 4.444, 7.156], [8.658, 4.427, 8.774], [4.135, 9.626, 8.98], [8.388, 3.602, 10.099], [5.465, 9.071, 9.763], [7.351, 3.054, 16.386], [6.092, 4.233, 8.652], [1.764, 10.408, 12.161], [2.488, 2.455, 7.172], [8.942, 10.105, 8.532], [6.124, 3.7, 7.109], [1.508, 7.546, 6.394], [8.492, 1.073, 5.622], [9.314, 4.114, 11.263], [8.844, 0.248, 10.022], [10.41, 6.711, 10.875], [3.309, 4.565, 8.638], [6.03, 0.002, 5.521], [0.724, 1.404, 5.544], [4.43, 4.068, 10.929], [3.628, 2.687, 22.788], [5.378, 3.804, 23.07], [0.131, 5.214, 22.588], [5.371, 5.175, 24.539], [1.93, 4.065, 20.88], [7.266, 10.452, 20.433], [7.074, 5.539, 20.491], [7.13, 1.221, 24.179], [7.128, 10.464, 22.597], [8.874, 9.198, 20.946], [1.876, 10.425, 24.551], [5.385, 3.03, 18.971], [7.125, 7.938, 22.78], [5.39, 9.575, 20.83], [1.872, 9.18, 20.963], [3.47, 6.786, 18.835], [1.838, 7.9, 19.293], [3.471, 0.094, 20.413], [0.183, 5.281, 20.447], [0.154, 10.4, 20.494], [3.616, 5.215, 22.588], [8.656, 2.869, 19.316], [8.881, 3.803, 23.073], [8.874, 5.177, 24.54], [5.323, 6.69, 20.585], [5.328, 4.101, 20.906], [8.883, 10.425, 24.549], [5.378, 10.426, 24.553], [5.375, 9.056, 23.08], [3.578, 5.376, 20.435], [3.625, 10.463, 22.596], [7.142, 4.216, 19.019], [0.13, 2.688, 22.79], [3.621, 6.466, 24.173], [1.878, 3.805, 23.076], [8.937, 7.82, 18.964], [0.129, 10.465, 22.592], [0.124, 7.939, 22.783], [5.382, 2.368, 24.599], [1.87, 7.618, 24.603], [8.841, 4.041, 21.006], [5.355, 7.43, 17.076], [4.097, 1.593, 19.365], [3.629, 1.218, 24.179], [3.785, 4.282, 18.706], [1.853, 6.566, 20.778], [7.18, 9.218, 18.878], [1.88, 2.367, 24.606], [5.376, 7.615, 24.601], [7.494, 4.704, 16.158], [6.812, 1.745, 19.753], [7.123, 6.468, 24.169], [10.432, 3.88, 18.985], [7.12, 5.214, 22.584], [5.324, 8.022, 19.03], [8.876, 9.056, 23.076], [0.13, 1.216, 24.18], [9.159, 1.111, 20.105], [7.09, 6.746, 18.764], [7.101, 6.634, 16.477], [7.132, 2.689, 22.786], [8.871, 7.618, 24.6], [3.317, 0.86, 16.473], [1.664, 1.082, 20.09], [1.874, 9.056, 23.076], [3.623, 7.938, 22.789], [0.124, 9.308, 15.661], [0.123, 9.152, 18.91], [1.874, 5.176, 24.55], [8.879, 2.368, 24.606], [8.91, 6.518, 20.527], [0.124, 6.47, 24.173], [1.5, 3.032, 13.264], [10.008, 4.833, 16.874], [5.635, 2.151, 11.468], [4.781, 9.956, 15.351], [7.535, 2.092, 15.088], [0.978, 8.784, 16.208], [1.542, 5.454, 16.028], [1.858, 8.253, 16.776], [1.001, 1.162, 14.535], [3.549, 9.248, 18.955], [5.935, 2.751, 17.082], [8.662, 2.752, 17.31], [3.658, 5.993, 16.731], [1.266, 2.093, 13.9], [1.234, 3.306, 16.51], [4.061, 0.173, 15.905], [2.016, 4.215, 16.035], [0.27, 6.59, 18.791], [8.879, 7.274, 16.986], [2.038, 2.766, 18.674]]}, "structure_after_r2SCAN": {"cell_angstrom": [10.5, 10.5, 30.0], "elements": "O Si O O O Si Si Si Si O O Si O O O O Si O O O O O O Si O Si O O O O O Si O O O O Si O O Si O O Si O Si Si O O O Si Si Si Si O Si Si O Si O O O Si Si O O O O O O O O O O Hf O O O Hf Hf Hf O O O Hf O O O O Hf Hf Hf Hf O Hf Hf O O O O O Hf Hf O O O Hf Hf Hf O O O O O O O Hf O O O O O O O Hf O O Hf Hf Hf O O Hf O O O O Hf O O O O O O Hf O Ca Ca O O C O O O O O O Ca C O C C O O Ca", "tags": "10011101111111000001100011010111011110101011100001010001110100000111000122221112212121111111212211222121222122221112111221121212211122112211221211111111111111111111", "positions_angstrom": [[4.337, 9.29, 12.077], [4.524, 10.298, 6.057], [1.972, 4.996, 6.603], [3.366, 0.072, 10.037], [4.621, 6.221, 10.18], [4.705, 4.759, 9.451], [3.104, 3.962, 7.173], [0.921, 6.37, 12.094], [5.768, 9.005, 11.374], [0.966, 8.829, 10.29], [0.058, 5.398, 13.046], [0.718, 9.157, 11.887], [3.862, 1.391, 12.313], [7.421, 2.352, 9.945], [4.598, 0.019, 7.695], [3.506, 0.895, 5.394], [0.924, 6.164, 7.068], [7.426, 4.479, 6.45], [9.435, 8.549, 8.767], [2.44, 5.768, 11.804], [6.893, 10.18, 11.646], [1.912, 10.171, 6.998], [0.801, 6.593, 8.637], [9.848, 1.529, 6.401], [1.123, 7.834, 12.749], [9.129, 4.692, 12.734], [3.828, 8.836, 5.833], [8.603, 1.318, 12.608], [4.62, 3.964, 6.506], [3.069, 2.813, 15.801], [5.023, 5.768, 12.822], [0.076, 7.674, 9.592], [3.237, 8.404, 8.351], [6.736, 3.195, 12.653], [7.879, 5.69, 12.528], [6.71, 6.756, 14.577], [3.323, 0.068, 11.724], [7.57, 10.186, 7.65], [8.941, 3.604, 13.92], [2.565, 8.672, 6.877], [9.646, 9.509, 12.132], [9.697, 3.078, 6.808], [7.801, 2.446, 13.526], [6.465, 7.697, 11.97], [6.526, 6.46, 13.023], [2.15, 1.126, 6.277], [9.974, 0.565, 7.714], [9.91, 5.659, 6.684], [6.497, 2.114, 7.037], [4.034, 5.506, 11.591], [7.138, 0.727, 6.467], [8.498, 0.056, 11.615], [8.919, 4.444, 7.156], [8.658, 4.427, 8.774], [4.135, 9.626, 8.98], [8.386, 3.524, 10.057], [5.456, 9.036, 9.758], [6.948, 2.516, 16.345], [6.092, 4.233, 8.652], [1.792, 10.29, 12.202], [2.488, 2.455, 7.172], [8.942, 10.105, 8.532], [6.124, 3.7, 7.109], [1.508, 7.546, 6.394], [8.492, 1.073, 5.622], [9.307, 3.942, 11.263], [8.856, 0.211, 10.03], [10.354, 6.643, 10.853], [3.309, 4.565, 8.638], [6.03, 0.002, 5.521], [0.724, 1.404, 5.544], [4.401, 4.003, 10.892], [3.418, 1.695, 22.776], [5.168, 2.812, 23.057], [-0.079, 4.222, 22.575], [5.161, 4.183, 24.526], [1.72, 3.078, 20.88], [7.082, 9.509, 20.388], [6.851, 4.603, 20.496], [6.921, 0.229, 24.166], [6.918, 9.472, 22.585], [8.667, 8.257, 20.93], [1.667, 9.433, 24.538], [5.182, 2.036, 19.029], [6.915, 6.946, 22.768], [5.203, 8.593, 20.791], [1.653, 8.19, 20.943], [3.327, 5.796, 18.823], [1.654, 6.91, 19.254], [3.246, -0.896, 20.427], [-0.015, 4.288, 20.446], [-0.055, 9.452, 20.467], [3.406, 4.223, 22.575], [8.453, 1.976, 19.197], [8.672, 2.811, 23.06], [8.665, 4.186, 24.527], [5.102, 5.722, 20.632], [5.105, 3.109, 20.915], [8.673, 9.433, 24.537], [5.168, 9.434, 24.54], [5.166, 8.064, 23.067], [3.375, 4.403, 20.441], [3.415, 9.471, 22.583], [6.883, 3.299, 19.036], [-0.08, 1.696, 22.778], [3.412, 5.474, 24.161], [1.668, 2.813, 23.064], [8.743, 6.878, 19.011], [-0.08, 9.474, 22.579], [-0.086, 6.948, 22.77], [5.172, 1.376, 24.586], [1.66, 6.626, 24.59], [8.649, 3.017, 20.96], [5.112, 6.679, 17.075], [3.919, 0.577, 19.372], [3.419, 0.226, 24.166], [3.577, 3.277, 18.734], [1.656, 5.585, 20.751], [7.004, 8.316, 18.828], [1.671, 1.376, 24.594], [5.166, 6.624, 24.588], [6.604, 4.136, 16.153], [6.662, 0.824, 19.763], [6.913, 5.476, 24.156], [10.255, 2.921, 18.959], [6.911, 4.222, 22.571], [5.096, 7.092, 19.075], [8.666, 8.064, 23.063], [-0.08, 0.225, 24.167], [9.0, 0.121, 19.802], [6.854, 5.861, 18.789], [6.866, 6.06, 16.438], [6.922, 1.697, 22.773], [8.662, 6.626, 24.587], [2.355, -0.061, 16.952], [1.476, 0.125, 20.15], [1.664, 8.064, 23.064], [3.414, 6.947, 22.776], [-0.088, 8.251, 15.483], [-0.069, 8.168, 18.921], [1.665, 4.184, 24.537], [8.669, 1.376, 24.593], [8.709, 5.539, 20.539], [-0.086, 5.478, 24.16], [1.051, 2.396, 13.476], [10.012, 4.156, 16.944], [5.599, 2.052, 11.304], [4.063, 9.642, 15.597], [7.237, 1.821, 14.894], [0.72, 7.795, 16.159], [1.682, 4.527, 16.158], [1.574, 7.327, 16.816], [0.416, 0.443, 14.556], [3.313, 8.283, 18.955], [5.685, 1.86, 17.097], [8.352, 2.338, 17.163], [3.876, 4.681, 16.843], [0.744, 1.424, 14.028], [0.976, 2.449, 16.514], [3.225, -0.443, 16.274], [1.923, 3.226, 16.109], [0.063, 5.603, 18.794], [8.724, 6.338, 17.036], [1.809, 1.777, 18.69]]}, "run_times": ["melt and quench of 2 cells with the learned potential PET-MAD, 64 runs (164 atoms): 2,156 to 4,932 s each on 4 vCPUs (AMD EPYC, Intel Xeon).", "r²SCAN relaxation, 125 runs (164 atoms): 141 to 1,114 s each on 16 vCPUs (AMD EPYC, Intel Xeon).", "HSE06 single point, 4 runs (164 atoms): 451 to 696 s each on 16 vCPUs (AMD EPYC)."]}